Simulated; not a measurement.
{"formula": "Ni(OH)2", "space_group": "P-3m1", "property": "refractive index and optical absorption", "method": {"name": "r²SCAN+U+rVV10 by independent particles, moved to HSE06's gap, without excitons, local fields, phonons or spin–orbit coupling", "program": "dft", "known_error": "We have no test on magnets, and in our tests on 54 other crystals with direct gaps over 1.2 eV, it missed the refractive index measured below the gap by 3% on average."}, "notes": ["In a magnet one shift for all transitions is crude, and those within an ion's own shell, which colour many such crystals, are missing. Local fields would lower the index and the absorption most for light polarised perpendicular to its layers. In our tests on four layered semiconductors, that index less the one within the layers was 0.2 to 0.6 too high, so a large birefringence may be half the real one, and a small one many times too small or of the wrong sign.", "The onsets share the error of HSE06's gap. In our tests on 44 magnetic insulators of 3d metals, HSE06 missed the measured gap, mostly an edge of absorption, by 0.7 eV on average, and was usually too wide.", "The remaining notes are on the crystal's structure and ground state.", "In our tests on oxides of divalent Mn or Ni, the gap in r²SCAN with a U was mostly too narrow, by up to 1.8 eV.", "r²SCAN+U+rVV10 can choose the wrong magnetic order, or give one to a crystal that really has none."], "values": {"refractive_index_at_long_wavelengths": 1.76, "electronic_permittivity": 3.08, "refractive_index_at_589_nm": 1.78, "refractive_index_at_589_nm_by_polarisation": {"across c": 1.78, "along c": 1.77}, "birefringence_at_long_wavelengths": 0.003, "birefringence_at_589_nm": 0.009, "abbe_number": 49, "onset_of_direct_absorption_at_1_per_μm_eV": 5.41, "onset_above_band_gap_eV": 0.54, "onset_of_direct_absorption_at_10_per_μm_eV": 6.26, "direct_absorption_at_589_nm_per_μm": 0, "efficiency_of_an_ideal_solar_cell_0.5_μm_thick_by_direct_absorption_percent": 0.0}, "measured": ["Measured: refractive index 1.76 (at 589 nm, in the basal plane).", "Measured: refractive index 1.759 (at 589 nm, along c).", "Measured: refractive index 1.76 (theophrastite, at 589 nm, along c, approximate).", "Measured: refractive index 1.759 (at 589 nm, in the basal plane, immersion)."], "structure": {"cell": {"a": 3.124, "c": 4.474}, "sites": [["Ni", "1a", 0, 0, 0], ["O", "2d", "1/3", "2/3", 0.2267], ["H", "2d", "1/3", "2/3", 0.4421]], "relaxed_in": "r²SCAN+U+rVV10 (U = 2.4 eV on Ni)", "starting_structure": "a calculated one from the Materials Project"}, "ground_state": {"method": "r²SCAN+U+rVV10", "program": "dft", "energy_above_hull_meV_per_atom": 0, "magnetic_order": "antiferromagnetic"}, "notes_on_the_results": {"notes": ["Every transition is moved up by 1.22 eV, which makes the least direct gap 4.88 eV, as in HSE06. That is also its band gap, to within 0.02 eV.", "The transition across r²SCAN+U+rVV10's least direct gap is forbidden or nearly so: its Kane energy 2|p|²/m is under 0.01 eV. The first transition at that point whose mean Kane energy is 1 eV or more lies 1.41 eV higher.", "Direct absorption that is under 1 per μm, but can still matter in a thick piece, begins at the least direct gap of 4.88 eV.", "Some polarisation reaches 1 per μm at 5.40 eV, and at 5.61 eV all of them do, a spread of 0.22 eV. By axis, it is first reached at 5.40 eV across c and 5.61 eV along c.", "Up to 12 eV, the mean ε₂, smoothed, has peaks of 2.0 at 6.9 eV, 3.4 at 8.2 eV and 3.3 at 8.7 eV."]}, "run_times": {"this_property": ["HSE06 single point with band energies (10 atoms, 72 k-points, bands at 1 k-point, spin-polarised): 8 s on 16 vCPUs (AMD EPYC).", "r²SCAN+U+rVV10 single point with independent-particle optics, 2 runs (10 atoms, 576 k-points, spin-polarised): 28 s (1 k-point for the optics, 25 empty bands) and 6.2 min (32 empty bands) on 4 vCPUs (AMD EPYC).", "Together these used 29 vCPU-minutes."]}}